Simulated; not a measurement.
{"molecule": "Ir(acac)(cod)", "what": "The cross section and rate for the ionisation of (acetylacetonato)(1,5-cyclooctadiene)iridium by electrons, with its polarisability, in the gas", "formula": "C13H19IrO2", "ligands": {"acac": "acetylacetonato", "cod": "1,5-cyclooctadiene"}, "about": "Each species is calculated as one molecule in vacuum, in its lowest form found. Molecules are chosen to fill series, and some have never been made.", "series": ["The ions of M(acac)(cod), in the gas", "The ions of Ir(cod)X, in the gas", "The ions of Ir(acac)L (L neutral), in the gas"], "method": {"structure": "The lowest form found of the neutral, a singlet, from starts that the learned potential OrbMol-v2 proposed. It was relaxed in ωB97X-D3(BJ), in PySCF.", "cross_section": "The binary-encounter-Bethe (BEB) model of Kim and Rudd (Phys. Rev. A 50, 3954), a formula with no fitted constant, on the binding and kinetic energies of Hartree–Fock orbitals from PySCF 2.15.1. Those are in def2-TZVP. The level with the largest share (97%) of the orbital that ωB97X-D3(BJ)'s ion lacks is moved to ωB97M-V's vertical ionisation energy, as is any that lies above that, and the others keep Hartree–Fock's energies, which are often too deep. The rates depend strongly on those levels, so they're rougher than the peak. It's the total over all the ions that a collision gives, but leaves out excitation followed by autoionisation. Orbitals of like energies are listed together. Atoms beyond Ne have that basis uncontracted, and SBKJC core potentials, after Huo and Kim (Chem. Phys. Lett. 319, 576). Ionisation from those cores is left out.", "on_G₀W₀'s_levels": "The same sum, on ωB97X-D3(BJ)'s orbitals in that basis, with their binding energies from PySCF's G₀W₀ (density-fitted, by analytic continuation), and with no level moved. Each estimates a band of the photoelectron spectrum, without spin–orbit coupling, though beyond about 20 eV a real band often breaks up into satellites. Levels that DFT puts deeper than 40 eV only keep DFT's energies, and are marked so. A level's make-up is Löwdin's, in the free atoms' orbitals.", "dipole_and_polarisability": "ωB97M-V without its VV10 term, in PySCF, with all electrons in x2c-TZVPPall and diffuse functions. The polarisability is the electronic part alone, from the dipole in small static fields."}, "checks_against_measurements": ["On 1 measured peak cross section of a transition metal's compound, BEB on Hartree–Fock's levels is off by 0.30 Å² (2.0%), but that is too few to judge. BEB on G₀W₀'s levels is off by 9.7%.", "The rates, and the cross sections away from the peak, aren't checked.", "On 23 measured first photoelectron bands of transition metals' compounds (mostly closed shells), G₀W₀ is off by a mean of 0.25 eV (2.6%) and at most 0.7 eV, which passes the limit of 5% that was set beforehand. Their deeper levels aren't checked.", "On 16 measured polarisabilities (of hydrides, halides, three metallocenes and OsO4), ωB97M-V is off by a mean of 0.31 Å³ (3.6%), which passes the limit of 6% that was set beforehand, as do its trends. It had no case like this one, so this counts as unchecked."], "vertical_ionisation_energy_eV": {"ωB97M-V": 6.9, "PBE0-D3(BJ)": 6.82, "r²SCAN-D4": 6.78, "B2GP-PLYP-D3(BJ)": 7.15}, "Hartree–Fock_orbitals_[binding_eV,kinetic_eV,electrons]": [[8.7, 56.0, 2, "moved to the ionisation energy"], [8.8, 45.2, 2], [9.4, 52.2, 2], [9.8, 61.7, 2], [9.9, 41.1, 4], [10.4, 35.2, 2], [12.0, 48.5, 2], [12.1, 37.0, 4], [13.2, 35.7, 4], [13.2, 45.4, 2], [13.7, 35.0, 4], [14.0, 46.4, 2], [14.4, 38.8, 2], [14.9, 32.8, 2], [14.9, 39.2, 2], [15.4, 28.7, 4], [15.7, 27.3, 2], [15.7, 37.6, 2], [16.2, 31.0, 2], [16.2, 39.9, 2], [16.6, 36.7, 2], [16.8, 32.2, 2], [16.9, 26.4, 2], [17.9, 31.5, 2], [18.4, 33.5, 2], [18.8, 29.6, 2], [18.9, 48.3, 2], [20.2, 35.2, 2], [20.2, 52.4, 2], [21.8, 36.4, 2], [22.0, 47.1, 2], [24.3, 37.1, 2], [25.3, 37.9, 2], [26.0, 37.6, 2], [27.8, 39.2, 4], [28.2, 37.6, 2], [29.0, 44.5, 2], [30.2, 35.2, 2], [37.5, 70.2, 4], [65.3, 59.9, 6], [112.7, 45.6, 2], [305.8, 435.9, 26], [559.2, 794.4, 4]], "BEB_cross_section_Å²": {"8 eV": 0.235, "10 eV": 0.953, "12 eV": 2.69, "15 eV": 6.29, "20 eV": 14.2, "30 eV": 26.5, "50 eV": 37.2, "70 eV": 39.7, "100 eV": 39.0, "200 eV": 31.4, "500 eV": 18.6, "1000 eV": 11.3}, "its_peak": {"eV": 77, "Å²": 39.8}, "BEB_rate_coefficient_for_Maxwellian_electrons_m³_per_s": {"kT = 2 eV": {"value": 1.6e-15, "with_the_methods'_highest_and_lowest_ionisation_energies": [1.5e-15, 1.6e-15]}, "kT = 3 eV": {"value": 9.8e-15, "with_the_methods'_highest_and_lowest_ionisation_energies": [9.5e-15, 1e-14]}, "kT = 5 eV": {"value": 5.6e-14, "with_the_methods'_highest_and_lowest_ionisation_energies": [5.5e-14, 5.6e-14]}, "kT = 10 eV": {"value": 2.7e-13, "with_the_methods'_highest_and_lowest_ionisation_energies": [2.7e-13, 2.8e-13]}}, "on_G₀W₀'s_levels": {"G₀W₀_levels_[binding_eV,kinetic_eV,electrons,make-up]": [[6.9, 54.8, 2, "78% Ir 5d"], [7.5, 61.2, 2, "81% Ir 5d"], [8.1, 48.7, 2, "45% C 2p, 25% Ir 5d"], [8.2, 51.6, 2, "66% Ir 5d, 24% C 2p"], [9.0, 43.9, 2, "46% C 2p, 40% Ir 5d"], [9.2, 45.1, 2, "62% C 2p, 20% O 2p"], [9.6, 37.3, 2, "73% C 2p"], [10.6, 50.0, 2, "44% C 2p, 33% O 2p"], [11.1, 36.9, 4, "72% C 2p, 24% H 1s"], [11.4, 52.8, 2, "50% O 2p, 28% C 2p"], [12.2, 31.3, 2, "56% C 2p, 40% H 1s"], [12.2, 37.8, 2, "64% C 2p"], [12.5, 34.8, 4, "70% C 2p, 20% H 1s"], [12.5, 47.0, 2, "50% O 2p, 30% C 2p"], [13.1, 38.7, 2, "43% C 2p, 31% O 2p"], [13.5, 41.9, 2, "65% C 2p"], [13.8, 34.7, 2, "54% C 2p, 31% H 1s"], [14.2, 36.9, 2, "69% C 2p"], [14.3, 29.1, 6, "64% C 2p, 29% H 1s"], [14.4, 44.7, 2, "53% C 2p, 30% O 2p"], [15.0, 31.5, 6, "62% C 2p"], [15.3, 27.6, 2, "64% C 2p, 23% H 1s"], [16.0, 33.4, 2, "57% C 2p, 22% H 1s"], [16.4, 32.8, 2, "47% C 2p, 25% H 1s"], [16.6, 48.2, 2, "40% C 2p, 39% O 2p"], [16.9, 27.6, 2, "55% C 2p, 26% H 1s"], [17.7, 52.6, 2, "42% O 2p, 20% C 2p"], [17.8, 36.0, 2, "45% C 2p, 29% C 2s"], [19.2, 37.3, 2, "41% C 2p, 31% C 2s"], [19.3, 47.5, 2, "37% C 2p, 27% C 2s"], [21.1, 38.1, 2, "46% C 2s, 31% C 2p"], [21.8, 38.6, 2, "44% C 2s, 34% C 2p"], [22.6, 38.6, 2, "44% C 2s, 30% C 2p"], [24.0, 39.7, 6, "58% C 2s"], [24.6, 45.5, 2, "54% C 2s, 22% C 2p"], [25.6, 35.6, 2, "67% C 2s"], [31.4, 70.8, 4, "58% O 2s"], [58.5, 60.4, 6, "98% Ir 5p", "DFT's"], [101.7, 46.7, 2, "96% Ir 5s", "DFT's"], [279.8, 435.5, 26, "99% C 1s", "DFT's"], [523.1, 793.8, 4, "100% O 1s", "DFT's"]], "BEB_cross_section_Å²": {"8 eV": 0.298, "10 eV": 1.95, "12 eV": 4.41, "15 eV": 9.6, "20 eV": 19.6, "30 eV": 33.8, "50 eV": 45.0, "70 eV": 47.2, "100 eV": 45.7, "200 eV": 36.2, "500 eV": 21.3, "1000 eV": 12.9}, "its_peak": {"eV": 72, "Å²": 47.2}, "BEB_rate_coefficient_for_Maxwellian_electrons_m³_per_s": {"kT = 2 eV": 2.5e-15, "kT = 3 eV": 1.5e-14, "kT = 5 eV": 7.8e-14, "kT = 10 eV": 3.6e-13}, "agreement": "Its first level, at 6.95 eV, is 1% below ωB97M-V's vertical ionisation energy without its spin–orbit shift. Its peak is 19% above that on Hartree–Fock's levels, and its rate at kT = 3 eV is 52% above theirs."}, "in_ωB97M-V": {"dipole_moment_D": 1.93, "mean_polarisability_Å³": 29.2}, "atoms_in_ωB97X-D3(BJ)_Å": "Ir 0.000 0.000 0.000; C -3.073 0.039 3.068; C -2.448 0.127 1.697; O -1.185 -0.047 1.681; C -3.266 0.384 0.583; C -2.842 0.494 -0.752; C -3.861 0.774 -1.830; O -1.646 0.377 -1.176; H -2.610 0.795 3.720; H -4.160 0.188 3.048; H -2.846 -0.948 3.501; H -4.332 0.509 0.774; H -4.881 0.871 -1.434; H -3.581 1.700 -2.354; H -3.831 -0.041 -2.570; C 2.869 0.941 0.397; C 2.379 1.559 -0.924; C 1.191 0.810 -1.501; C 1.122 -0.602 -1.663; C 2.275 -1.539 -1.315; C 2.141 -2.085 0.117; C 1.420 -1.114 1.035; C 1.726 0.270 1.156; H 3.672 0.209 0.215; H 3.317 1.723 1.029; H 3.200 1.622 -1.662; H 2.051 2.594 -0.737; H 0.558 1.409 -2.168; H 0.435 -0.968 -2.437; H 2.295 -2.376 -2.030; H 3.233 -1.013 -1.447; H 3.128 -2.359 0.533; H 1.547 -3.013 0.095; H 0.934 -1.583 1.901; H 1.445 0.749 2.102", "run_times": ["ωB97X-D3(BJ) relaxations of a neutral species, with its vibrations, and its single points in four functionals and with spin–orbit coupling, and its ions at that structure, its Hartree–Fock orbitals and its dipole in small fields, in PySCF (35 atoms): 2,020 s on 32 vCPUs (Intel Xeon).", "ωB97X-D3(BJ) single points of a neutral and its cation, with the neutral's Hartree–Fock orbitals and G0W0 levels, in PySCF (35 atoms): 757 s on 32 vCPUs (Intel Xeon)."]}